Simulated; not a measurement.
{"formula": "ZrNBr", "space_group": "R-3m", "property": "lattice thermal conductivity", "of": {"temperature_K": 300}, "method": {"name": "the phonons' Boltzmann equation with three-phonon, four-phonon and isotope scattering, and wave-like tunnelling between branches, on forces from r²SCAN+rVV10", "program": "The DFT code, phono3py 4.13 and FourPhonon 1.3, with our own scripts for the force constants", "known_error": "In our test of r²SCAN+rVV10 near 300 K on 14 crystals of layers or chains, and none of molecules, it was typically a factor of 1.4 from the measured value, and mostly too high."}, "notes": ["The conductivity is a mean over directions, for the perfect lattice as it is at 0 K, whether or not that survives to this temperature.", "The force constants were fitted to the forces in 124 randomly displaced supercells, with Born charges found by perturbation theory with r²SCAN.", "Across weak bonds the value is the least sure: in three layered crystals, other random supercells moved it by 11 to 24%, and the ratio of the best direction to the worst by up to 37%.", "The strongest bonds set the cubic forces' share, which says little of a loosely held atom.", "The carriers' medians are weighted by the heat that each mode carries, and that of the free path needn't be the product of the other two. These medians follow whichever modes still carry the heat, so more scattering can raise them.", "The carriers' speed along a direction is only its part that way, and the figures that name no direction are of the mean.", "Branches are counted from the lowest at each wavevector.", "The phonons' mesh has 2,025 wavevectors, and a listed mode's share of the heat is that of all its equivalent wavevectors together. The modes nearest Γ also stand for the longer waves that the mesh misses, so their shares, and those of the lowest frequencies, depend on the mesh.", "Tunnelling between branches is in the conductivity, and is left out of the shares of the heat and of the medians.", "The grains' walls are taken to scatter every phonon. The values by axis within one grain include tunnelling.", "The crystal is taken as perfectly ordered, and any mixing of its elements on one kind of site, as in a solid solution, would usually lower the conductivity, and greatly if their masses differ widely.", "Wavevectors q are in the reciprocal axes of the conventional cell.", "The remaining notes are on the crystal's structure and ground state.", "The gap in r²SCAN+rVV10 is typically 20 to 30% too narrow, by our tests."], "caution": "Some of these results are doubtful; see the notes after them.", "values": {"conductivity_W_per_m_K": 13, "conductivity_by_axis_W_per_m_K": {"a": 19, "b": 19, "c": 1.7}, "isotopically_pure_conductivity_W_per_m_K": 14, "conductivity_in_100_nm_grains_W_per_m_K": 8.4, "conductivity_by_axis_within_one_100_nm_grain_W_per_m_K": {"a": 12, "b": 12, "c": 0.67}, "frequency_below_which_heat_is_carried_in_100_nm_grains_cm-1": {"50%": 94, "90%": 203}, "percent_of_heat_by_the_lowest_three_branches_in_100_nm_grains": 66, "lattice_thermal_diffusivity_mm2_per_s": 7.4, "isochoric_heat_capacity_MJ_per_m3_K": 1.82, "heat_carriers": {"median_free_path_nm": 53, "median_speed_km_per_s": 2.8, "median_lifetime_ps": 16, "percent_of_heat_capacity_that_carries_half_the_heat": 2.8}, "heat_carriers_along_the_best_direction": {"median_speed_km_per_s": 2.5, "median_lifetime_ps": 16, "percent_of_heat_capacity_that_carries_half_the_heat": 1.9}, "heat_carriers_along_the_worst_direction": {"median_speed_km_per_s": 1.6, "median_lifetime_ps": 79, "percent_of_heat_capacity_that_carries_half_the_heat": 0.06}, "frequency_below_which_heat_is_carried_cm-1": {"50%": 75, "90%": 162}, "percent_of_heat_by_frequency_cm-1": {"0 to 25": 10, "25 to 50": 26, "50 to 75": 14, "75 to 100": 17, "100 to 125": 15, "125 to 150": 6, "150 to 175": 4, "175 to 200": 2, "200 to 225": 1, "225 to 250": 1, "over 250": 5}, "percent_of_heat_by_branch": {"1": 23, "2": 24, "3": 29, "4": 6, "5": 3, "6": 1, "7 to 18": 14}, "modes_that_carry_the_most_heat": [{"branch": 3, "at": "q = (1/15, 0, 0)", "equivalent_wavevectors": 6, "frequency_cm-1": 39, "speed_km_per_s": 5.4, "lifetime_ps": 49, "percent_of_heat": 2.7}, {"branch": 3, "at": "q = (0, 1/15, 1/3)", "equivalent_wavevectors": 6, "frequency_cm-1": 40, "speed_km_per_s": 5.4, "lifetime_ps": 55, "percent_of_heat": 2.4}, {"branch": 3, "at": "q = (1/15, 0, 1/3)", "equivalent_wavevectors": 6, "frequency_cm-1": 40, "speed_km_per_s": 5.4, "lifetime_ps": 44, "percent_of_heat": 2.0}, {"branch": 3, "at": "q = (0, 1/15, 2/3)", "equivalent_wavevectors": 6, "frequency_cm-1": 41, "speed_km_per_s": 5.2, "lifetime_ps": 56, "percent_of_heat": 1.7}, {"branch": 3, "at": "q = (0, 0, 1/3)", "equivalent_wavevectors": 2, "frequency_cm-1": 11, "speed_km_per_s": 2.8, "lifetime_ps": 540, "percent_of_heat": 1.3}, {"branch": 3, "at": "q = (1/15, 0, 2/3)", "equivalent_wavevectors": 6, "frequency_cm-1": 40, "speed_km_per_s": 5.2, "lifetime_ps": 41, "percent_of_heat": 1.2}, {"branch": 3, "at": "q = (0, 1/15, 1)", "equivalent_wavevectors": 6, "frequency_cm-1": 42, "speed_km_per_s": 5.0, "lifetime_ps": 48, "percent_of_heat": 1.2}, {"branch": 2, "at": "q = (1/15, 0, 0)", "equivalent_wavevectors": 6, "frequency_cm-1": 21, "speed_km_per_s": 3.0, "lifetime_ps": 69, "percent_of_heat": 1.1}], "heat_capacity_weighted_anharmonic_linewidth_percent_of_frequency": 0.97, "cubic_forces_at_classical_thermal_displacements_percent_of_harmonic": 12, "four_phonon_percent_of_heat_carrying_phonons_scattering": 6, "tunnelling_percent_of_conductivity": 1}, "structure": {"cell": {"a": 3.641, "c": 29.342}, "sites": [["Zr", "6c", 0, 0, 0.1224], ["N", "6c", 0, 0, 0.1961], ["Br", "6c", 0, 0, 0.3884]], "relaxed_in": "r²SCAN+rVV10", "starting_structure": "a calculated one from the Materials Project"}, "ground_state": {"method": "r²SCAN+rVV10", "program": "dft", "energy_above_hull_meV_per_atom": 0, "magnetic_order": "none"}, "notes_on_the_results": {"notes": ["The conductivity would be 8% higher without four-phonon scattering, and 8% lower in the relaxation-time approximation.", "Our own correction for the longest sound waves, which phono3py's mesh samples poorly, gives 6% of the conductivity.", "By the fitted force constants, the lowest optical mode at Γ is 86 cm⁻¹, moving the atoms mostly perpendicular to c, with 93% of its kinetic energy on Br; and the lowest mode of the waves that double the cell, at q = (0, 0, 3/2), is 15 cm⁻¹, moving the atoms mostly perpendicular to c, with 51% of its kinetic energy on Zr and 42% on Br. Under 40 cm⁻¹ the fit can be off by tens of cm⁻¹, and can hide a weak instability. A mode can be low because its atoms are heavy, so these shares needn't show which atom is held most loosely.", "A separate calculation of its harmonic spectrum, by frozen waves, found no imaginary mode at its own wavevectors."]}, "run_times": {"this_property": ["Drawing of randomly displaced supercells: 1 s on 4 vCPUs (Intel Xeon).", "r²SCAN+rVV10 single point, 84 runs: from 5 s (30 atoms, 12 k-points) to 15 s (30 atoms, 36 k-points) on 16 vCPUs (AMD EPYC), summing to 11 min.", "r²SCAN+rVV10 single point, 44 runs: from 10 s (18 atoms, 18 k-points) to 20 s (30 atoms, 10 k-points) on 4 vCPUs (AMD EPYC), summing to 10 min.", "r²SCAN DFPT permittivity and Born charges with their ground state (6 atoms, 169 k-points, further k-points of its own for the field's response): 21 s on 4 vCPUs (AMD EPYC).", "phono3py and FourPhonon, phonon Boltzmann transport with three-phonon scattering and randomly sampled four-phonon processes, after a fit of force constants to given forces (6 atoms, 2,025 three-phonon q-points): 3.4 min on 16 vCPUs (AMD EPYC).", "Together these used 4.7 vCPU-hours."]}}